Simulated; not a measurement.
{"formula": "Y7Pt3", "space_group": "P6_3mc", "property": "magnetic moments under pressure", "method": {"name": "r²SCAN, from cells of slightly less and more volume with the shape and atoms relaxed, at 0 K", "program": "dft", "known_error": "In our tests of r²SCAN on three strongly magnetic metals, the net moment's fall with pressure was within 12% of the measured one in two of them, but three times too small in YFe₂, and in 29 crystals whose d ln m/d ln V was 1 or more, another meta-GGA found no magnetic order in half, and typically differed by a factor of two in the rest."}, "notes": ["The values leave out spin–orbit coupling.", "The remaining notes are on the crystal's structure and ground state.", "r²SCAN can give a metal moments that are too large, or that the real one lacks, and can choose the wrong order."], "values": {"log_moment_slope_with_log_volume": 0.06, "hydrostatic_bulk_modulus_GPa": 62.2}, "structure": {"cell": {"a": 9.905, "c": 6.345}, "sites": [["Y", "2b", "1/3", "2/3", 0], ["Y", "6c", 0.1268, 0.8732, 0.1865], ["Y", "6c", 0.4605, 0.5395, 0.5106], ["Pt", "6c", 0.1895, 0.8105, 0.7676]], "relaxed_in": "r²SCAN", "starting_structure": "a calculated one from the Materials Project"}, "ground_state": {"method": "r²SCAN", "program": "dft", "energy_above_hull_meV_per_atom": 15, "magnetic_order": "ferromagnetic"}, "notes_on_the_results": {"notes": ["With 2% less and more volume (steps of 0.02 in ln V), and the shape and atoms relaxed, in the same magnetic order, the pressure changes by +1.29 and −1.20 GPa, which is a bulk modulus of 62.2 GPa. Each 1% of volume changes a by 0.26% and c by 0.47%.", "The integral of the spin density's size, which is 0.28 μB per atom, changes by −0.41% when squeezed and by −0.15% when stretched, so d ln m/d ln V is 0.06. The net moment changes by 0.000 and −0.017 μB per formula unit."]}, "run_times": {"this_property": ["r²SCAN relaxation in a fixed cell, 5 runs (20 atoms, 200 k-points, spin-polarised): from 80 s (1 step) to 4.0 min (4 steps) on 16 vCPUs, summing to 14 min."]}}